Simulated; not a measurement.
{"formula": "La2MnCrO6", "space_group": "P2_1/c", "property": "relaxed structure and formation energy", "method": {"name": "r²SCAN+U (U = 1.7 eV on Mn and 1 eV on Cr)", "program": "dft", "known_error": "On oxides and halides with a U in our tests, it missed measured formation enthalpies by 0.03 eV per atom and volumes by 1% on average. Its competing phases and elements may have used any of our builds. Put on one zero, their energies agreed within 0.13 meV per atom in nine of ten, but about one magnetic run in fifty ended in another state."}, "notes": ["A learned potential took the relaxation's first steps, and DFT finished it. No distortion of lower symmetry was looked for, except any that an order of spins or orbitals brings, so the crystal may be unstable against one.", "The hull is built from a list of measured and predicted phases of these elements, in the same method. Most of those were relaxed by a learned potential and then loosely by DFT, which in a few left the potential's cell as it was.", "The energies of the metals with a U, and of O₂, F₂ and Cl₂, each have a shift that is fitted to measured formation enthalpies.", "A label such as O1 counts that element's sites, in the structure's order.", "The formation energy is relative to double hcp La, Mn's fitted energy, Cr's fitted energy and O₂'s fitted energy.", "The relaxed crystal is itself among the listed phases, one from the Materials Project.", "In our tests on oxides, the gap in r²SCAN with a U missed measured ones by 0.5 eV on average, and was about as often too wide as too narrow.", "r²SCAN+U can choose the wrong magnetic order, or give one to a crystal that really has none."], "caution": "Some of these results are doubtful; see the notes after them.", "structure": {"cell": {"a": 5.607, "b": 5.631, "c": 9.403, "beta": 125.93}, "sites": [["La", "4e", 0.258, 0.0329, 0.7506], ["Mn", "2a", 0, 0, 0], ["Cr", "2d", 0.5, 0, 0.5], ["O", "4e", 0.172, 0.014, 0.2436], ["O", "4e", 0.2611, 0.7111, 0.0392], ["O", "4e", 0.3271, 0.2201, 0.0384]], "relaxed_in": "r²SCAN+U (U = 1.7 eV on Mn and 1 eV on Cr)", "before_relaxation": {"source": "a calculated one from the Materials Project", "space_group": "P2_1/c", "cell": {"a": 5.628, "b": 5.733, "c": 9.499, "beta": 125.71}, "sites": [["La", "4e", 0.2594, 0.0433, 0.7503], ["Mn", "2a", 0, 0, 0], ["Cr", "2d", 0.5, 0, 0.5], ["O", "4e", 0.166, 0.0203, 0.2435], ["O", "4e", 0.254, 0.7006, 0.0421], ["O", "4e", 0.3382, 0.2102, 0.0408]]}}, "values": {"formation_energy_eV_per_atom": -3.079, "energy_above_hull_meV_per_atom": 26, "band_gap_eV": 0.7, "gap_is_direct": false, "least_direct_gap_eV": 1.07, "density_g_per_cm3": 6.64, "volume_Å3_per_atom": 12.02, "magnetic_order": "antiferromagnetic", "kind_of_order_is_decided_in_this_method": true, "net_moment_μB_per_formula_unit": 0.0, "dimensions_of_bonding": 3, "is_polar": false, "nearest_neighbours_Å": {"Mn–O": 1.89, "Cr–O": 1.98, "La–O": 2.43}, "neighbours": {"La": "12 O (8 at 2.43 to 2.76 and 4 at 3.11 to 3.28 Å) [distorted LaO₁₂ cuboctahedron]", "Mn": "6 O (2 at 1.89, 2 at 2.06 and 2 at 2.07 Å) [MnO₆ octahedron]", "Cr": "6 O (2 at 1.98, 2 at 1.99 and 2 at 2.00 Å) [CrO₆ octahedron]", "O1": "1 Mn at 1.89 Å, 1 Cr at 2.00 Å (Mn–O–Cr 156°) and 4 La (2 at 2.46 to 2.59 and 2 at 3.11 to 3.18 Å)", "O2": "1 Cr at 1.98 Å, 1 Mn at 2.07 Å (Cr–O–Mn 157°) and 3 La (1 at 2.43, 1 at 2.65 and 1 at 2.76 Å)", "O3": "1 Cr at 1.99 Å, 1 Mn at 2.06 Å (Cr–O–Mn 157°) and 3 La (1 at 2.44, 1 at 2.64 and 1 at 2.71 Å)"}, "shortest_distances_of_other_pairs_Å": {"La–Cr": 3.24, "La–Mn": 3.25, "Mn–Cr": 3.81, "La–La": 3.82}, "lowest_mixture_of_other_formulas": [{"formula": "LaCrO3", "space_group": "Pnma", "share_of_atoms": 0.5, "formation_energy_eV_per_atom": -3.199, "structure_is_from": "the Materials Project"}, {"formula": "LaMnO3", "space_group": "Pnma", "share_of_atoms": 0.5, "formation_energy_eV_per_atom": -3.01, "structure_is_from": "the Materials Project"}], "energy_above_that_mixture_meV_per_atom": 26}, "notes_on_the_results": {"notes": ["In a separate calculation of its elastic constants at 0 K, a strain lowered the structure's energy, so it came out mechanically unstable. These values are for it undistorted.", "Through its 12 O, La shares faces with 6 La, 4 Mn and 4 Cr, and corners with 12 La. Through its 6 O, Mn shares faces with 8 La, and corners with 6 Cr. Through its 6 O, Cr shares faces with 8 La, and corners with 6 Mn.", "Another structure of this formula, one from the Materials Project in space group P-1, lies 6 meV per atom below the crystal. That structure has a formation energy of −3.084 eV per atom and 12.1 Å³ per atom, and is listed with 20 atoms in its primitive cell. On its own mesh of k-points, that structure's gap is 1.0 eV in r²SCAN+U (a full calculation may find another magnetic order, and a gap that differs by about 1 eV).", "Occupations of the d shells' natural orbitals, out of 1 for each spin, with U = 1 eV on Cr and 1.7 eV on Mn: Mn, majority 1.00, 0.99 × 2, 0.97, 0.43 and minority 0.24, 0.16, 0.10, 0.09, 0.06; Cr, majority 0.98 × 3, 0.34, 0.30 and minority 0.23, 0.22, 0.10 × 2, 0.09.", "The electrons with a U may settle in several states, and this is the lowest that a search found in this cell.", "The band gap is indirect, from the zone-boundary point k = (0.5, 0, −0.5) to the zone-boundary point k = (0.5, 0.5, −0.5). The least direct gap lies at the zone-boundary point k = (0.5, 0, −0.5). Here k is in the reciprocal axes of the conventional cell."]}, "run_times": {"relaxation_and_ground_state": ["The learned potential PET-OMat, first guess at the structure, which DFT may not use (20 atoms): 13 s on 4 vCPUs (AMD EPYC).", "r²SCAN+U single point, 4 runs (20 atoms, spin-polarised): from 16 s to 26 s (both of those: 36 k-points) on 4 vCPUs (AMD EPYC), summing to 78 s.", "r²SCAN+U single point, 27 runs (spin-polarised): from 8 s (20 atoms, 72 k-points, light settings) to 35 s (40 atoms, 40 k-points, light settings) on 16 vCPUs (AMD EPYC), summing to 9.1 min.", "r²SCAN+U search for the lowest filling of the orbitals, 2 runs (20 atoms, 12 k-points, spin-polarised, light settings): 18 to 80 s each on 4 vCPUs (AMD EPYC).", "r²SCAN+U relaxation, 3 runs (20 atoms, 72 k-points, spin-polarised): from 34 s (6 steps) to 36 s (8 steps) on 16 vCPUs (AMD EPYC), summing to 1.7 min.", "r²SCAN+U single point with band energies, 3 runs (20 atoms, 160 k-points, spin-polarised): from 28 s (bands at 17 k-points) to 92 s (bands at 278 k-points) on 16 vCPUs (AMD EPYC), summing to 2.7 min.", "Together these used 3.8 vCPU-hours."]}}